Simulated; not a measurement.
{"formula": "La2Pt6ZnB", "space_group": "R-3m", "property": "optical response and colour of a metal", "method": {"name": "r²SCAN", "program": "dft", "known_error": "In our tests on 21 metals, its reflectance near 633 nm missed the measured one by 4 percentage points in the median, but by 19 to 28 in copper, TiN and AuAl₂, and in an earlier test by 38 in VN."}, "notes": ["The spectrum is that of independent particles, without local fields or spin–orbit coupling. The free electrons' damping isn't calculated, but taken as 0.1 eV. The transitions between bands are smeared by 0.1 eV, and their lifetimes, which would smooth peaks and dips, are left out.", "A reflectance is a flat surface's at normal incidence, and the colour is that of its mirror reflection in daylight. They and ε are means over polarisations. The film is free-standing and has that mean ε, and the sunlight is AM1.5G. The sphere is far smaller than the wavelength, and a value for a range is a mean over photon energy. The dip is the lowest clear local minimum from 390 to 750 nm, and its place is only rough.", "r²SCAN misplaces the f levels of La, so the transitions from or to them are unreliable.", "The lowest plasmon is taken as the first energy at which ε₁ rises through zero with an ε₂ under 2, or under 5 if that zero is sharp. The strongest peak of energy loss can lie far higher. Over 8 eV ε₁ often grazes zero, so the plasmon can be many eV wide, and another zero could have counted. Its energy hasn't been tested against measurement."], "values": {"unscreened_plasma_energy_of_free_electrons_eV": 3.1, "least_unscreened_plasma_energy_over_polarisations_eV": 2.44, "polarisation_of_plasmon_and_onset": "across c", "lowest_plasmon_eV": 12.46, "interband_onset_eV": null, "reflectance_percent": {"450 nm": 50, "550 nm": 56, "633 nm": 52, "650 nm": 52}, "permittivity_at_633_nm": {"ε1": 6.4, "ε2": 23}, "dip_in_reflectance": {"wavelength_nm": 660, "reflectance_percent": 52}, "interband_ε2": {"0.5 eV": 26, "0.75 eV": 28, "1 eV": 29, "1.25 eV": 30, "1.5 eV": 24, "2 eV": 23, "3 eV": 13, "5 eV": 9.3}, "colour_CIELAB": {"L*": 79, "a*": -5, "b*": 4, "C*": 6}, "sunlight_absorbed_by_an_opaque_piece_percent": 46, "daylight_through_a_10_nm_film_percent": 20, "width_of_hyperbolic_range_eV": 0.0, "absorption_of_a_small_sphere_in_water_um2_per_um3": {"400 to 700 nm": 14, "700 to 1350 nm": 4.2}, "mean_interband_ε2_from_800_to_2500_nm": 28}, "structure": {"cell": {"a": 5.704, "c": 19.626}, "sites": [["La", "6c", 0, 0, 0.2852], ["Pt", "18h", 0.1602, 0.8398, 0.1037], ["Zn", "3a", 0, 0, 0], ["B", "3b", 0, 0, 0.5]], "relaxed_in": "r²SCAN", "starting_structure": "a calculated one from the Alexandria database"}, "ground_state": {"method": "r²SCAN", "program": "dft", "energy_above_hull_meV_per_atom": 14, "magnetic_order": "none"}, "notes_on_the_results": {"notes": ["The free electrons' plasma energy is 3.10 eV (3.4 across c and 2.4 along c). The plasmon is given for light polarised across c, where the crystal conducts best. That polarisation's ε₁ first rises through zero at 0.52 eV, but with an ε₂ of 40 that is too damped to count as a plasmon. The lowest zero that is sharp, or has little loss, is the plasmon at 12.46 eV.", "Up to 8 eV, the mean ε₂ of the transitions between bands has a local peak of 31 at 1.2 eV. For light polarised across c, the ε₂ of the transitions between bands is already over 1 at 0.3 eV, the lowest energy that is looked at, so no onset is given. A clear window, in which it stays under 1 just above the plasmon, is looked for only where the plasmon lies under 5 eV.", "At 633 nm, depending on the polarisation, it reflects 54% across c and 49% along c, a contrast of 5 points.", "The absorption of a small sphere of it in water has no strong, clear peak between 0.5 and 5 eV, but rises to 51 μm² per μm³ by 5 eV. The sphere's plasmon needs ε₁ near −3.5 and a small ε₂.", "From 2.17 eV to 2.62 eV, ε₁ is negative for one polarisation and positive for another, and that is the widest of several such stretches. But to count as hyperbolic it has to be larger in size than ε₂ in both, and no such range is 0.05 eV wide. Within that stretch it comes nearest at 2.36 eV, where ε is −4.3 + 20i across c and 5.3 + 25i along c."]}, "run_times": {"this_property": ["r²SCAN single point with independent-particle optics (10 atoms, 432 k-points, 181 bands, k·p interpolation between the k-points): 2.6 min on 4 vCPUs (AMD EPYC)."]}}